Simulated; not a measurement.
{"formula": "Sn3(PO4)F3", "space_group": "R3", "property": "infrared spectrum", "method": {"name": "r²SCAN, from the harmonic vibrations at Γ and the Born charges", "program": "dft", "known_error": "In our tests of r²SCAN on 200 measured infrared and Raman lines of 41 crystals, half of the frequencies were within 1.6% and nine in ten within 7%, soft ones worst, but no intensity was compared with a measurement."}, "notes": ["By symmetry, the optical modes are 10A + 10E, seen in both Raman and infrared spectra.", "Only a few kinds of bond are examined in naming a mode's motion, so it may also stretch others.", "The lines are at their harmonic, transverse frequencies. Stability away from Γ wasn't calculated. Intensities are areas, averaged over directions and for a mole of the formula as it's written. A relative one has the largest as 100. Brackets give the direction of the field that is absorbed. Only the main shares of the kinetic energy are given.", "The values leave out spin–orbit coupling.", "The remaining notes are on the crystal's structure and ground state.", "The gap in r²SCAN is typically 20 to 30% too narrow, by our tests."], "values": {"infrared_active_lines": 20, "strongest_line_cm-1": 1045, "its_intensity_km_per_mol": 2045, "total_intensity_km_per_mol": 7445, "highest_polar_longitudinal_frequency_cm-1": 1087, "lines": [{"frequency_cm-1": 62, "symmetry": "E (⊥ c)", "relative_intensity": 11, "raman_active": true, "kinetic_energy": "Sn 74%, O 15%"}, {"frequency_cm-1": 76, "symmetry": "A (∥ c)", "relative_intensity": 0, "raman_active": true, "kinetic_energy": "O 70%, Sn 23%", "motion": "turns PO₄ groups"}, {"frequency_cm-1": 86, "symmetry": "E (⊥ c)", "relative_intensity": 3, "raman_active": true, "kinetic_energy": "F 51%, Sn 44%"}, {"frequency_cm-1": 96, "symmetry": "A (∥ c)", "relative_intensity": 2, "raman_active": true, "kinetic_energy": "Sn 57%, F 41%"}, {"frequency_cm-1": 112, "symmetry": "A (∥ c)", "relative_intensity": 6, "raman_active": true, "kinetic_energy": "Sn 76%"}, {"frequency_cm-1": 113, "symmetry": "E (⊥ c)", "relative_intensity": 12, "raman_active": true, "kinetic_energy": "Sn 50%, F 27%, O 19%"}, {"frequency_cm-1": 166, "symmetry": "E (⊥ c)", "relative_intensity": 14, "raman_active": true, "kinetic_energy": "F 43%, O 34%"}, {"frequency_cm-1": 200, "symmetry": "A (∥ c)", "relative_intensity": 0, "raman_active": true, "kinetic_energy": "F 80%"}, {"frequency_cm-1": 215, "symmetry": "E (⊥ c)", "relative_intensity": 6, "raman_active": true, "kinetic_energy": "F 64%, Sn 22%"}, {"frequency_cm-1": 224, "symmetry": "A (∥ c)", "relative_intensity": 4, "raman_active": true, "kinetic_energy": "F 62%, Sn 28%"}, {"frequency_cm-1": 258, "symmetry": "E (⊥ c)", "relative_intensity": 15, "raman_active": true, "kinetic_energy": "O 70%, Sn 17%", "motion": "turns PO₄ groups"}, {"frequency_cm-1": 268, "symmetry": "A (∥ c)", "relative_intensity": 32, "raman_active": true, "kinetic_energy": "O 49%, Sn 29%, P 19%", "motion": "shifts PO₄ groups"}, {"frequency_cm-1": 375, "symmetry": "A (∥ c)", "relative_intensity": 5, "raman_active": true, "kinetic_energy": "F 88%", "motion": "stretches Sn–F"}, {"frequency_cm-1": 393, "symmetry": "E (⊥ c)", "relative_intensity": 8, "raman_active": true, "kinetic_energy": "O 81%, F 16%", "motion": "bends PO₄ groups"}, {"frequency_cm-1": 426, "symmetry": "E (⊥ c)", "relative_intensity": 54, "raman_active": true, "kinetic_energy": "F 68%, O 22%", "motion": "stretches Sn–F"}, {"frequency_cm-1": 544, "symmetry": "A (∥ c)", "relative_intensity": 13, "raman_active": true, "kinetic_energy": "O 73%, P 27%", "motion": "bends PO₄ groups"}, {"frequency_cm-1": 574, "symmetry": "E (⊥ c)", "relative_intensity": 8, "raman_active": true, "kinetic_energy": "O 70%, P 28%", "motion": "bends PO₄ groups"}, {"frequency_cm-1": 938, "symmetry": "A (∥ c)", "relative_intensity": 19, "raman_active": true, "kinetic_energy": "O 76%, P 23%", "motion": "stretches P–O"}, {"frequency_cm-1": 990, "symmetry": "A (∥ c)", "relative_intensity": 52, "raman_active": true, "kinetic_energy": "O 81%, P 18%", "motion": "stretches P–O"}, {"frequency_cm-1": 1045, "symmetry": "E (⊥ c)", "relative_intensity": 100, "raman_active": true, "kinetic_energy": "O 59%, P 40%", "motion": "stretches P–O antisymmetrically"}]}, "structure": {"cell": {"a": 11.953, "c": 4.64}, "sites": [["Sn", "9b", 0.0962, 0.5488, 0], ["P", "3a", 0, 0, 0.8362], ["O", "3a", 0, 0, 0.5008], ["O", "9b", 0.0853, 0.9447, 0.9357], ["F", "9b", 0.1315, 0.3966, 0.055]], "relaxed_in": "r²SCAN", "starting_structure": "a measured one from the Crystallography Open Database"}, "ground_state": {"method": "r²SCAN", "program": "dft", "energy_above_hull_meV_per_atom": 0, "magnetic_order": "none"}, "notes_on_the_results": {"notes": ["The Born charges, as means over directions and each element's atoms, are 3.01 for Sn, 3.77 for P, −2.06 for O and −1.53 for F. A line's dipole needn't follow from the mean Born charges, since their principal values run from 2.54 to 3.64 for Sn, from −3.33 to −0.93 for O and from −3.16 to −0.65 for F."]}, "run_times": {"this_property": ["r²SCAN DFPT Γ-point phonons, permittivity and Born charges with their ground state (11 atoms, 54 k-points, further k-points of its own for the field's response): 21 s on 16 vCPUs (AMD EPYC)."]}}